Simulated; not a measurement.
{"formula": "Mg2NiIn3", "space_group": "Cmcm", "property": "relaxed structure and formation energy", "method": {"name": "r²SCAN", "program": "dft", "known_error": "On alloys and other crystals with few anions or none in our tests, it missed measured formation enthalpies by 0.05 eV per atom and volumes by 1.5% on average. Its competing phases and elements may have used any of our builds. Put on one zero, their energies agreed within 0.13 meV per atom in nine of ten, but about one magnetic run in fifty ended in another state."}, "notes": ["A learned potential took the relaxation's first steps, and DFT finished it. No distortion of lower symmetry was looked for, except any that an order of spins or orbitals brings, so the crystal may be unstable against one.", "The hull is built from a list of measured and predicted phases of these elements, in the same method. Most of those were relaxed by a learned potential and then loosely by DFT, which in a few left the potential's cell as it was.", "In our tests the cohesive energies of 22 transition metals missed by 0.4 eV per atom on average, and a compound carries its elements' errors in proportion.", "The states at the Fermi level are averaged over about 0.1 eV.", "A label such as In1 counts that element's sites, in the structure's order.", "The formation energy is relative to hcp Mg, ferromagnetic fcc Ni and tetragonal In.", "Our list of phases has no other structure of this formula, so none was compared."], "structure": {"cell": {"a": 12.17, "b": 7.245, "c": 5.852}, "sites": [["Mg", "8e", 0.1702, 0, 0], ["Ni", "4c", 0, 0.0972, 0.25], ["In", "4c", 0, 0.7482, 0.25], ["In", "8g", 0.1261, 0.3862, 0.25]], "relaxed_in": "r²SCAN", "before_relaxation": {"source": "a calculated one from the Alexandria database", "space_group": "Cmcm", "cell": {"a": 12.343, "b": 7.324, "c": 5.88}, "sites": [["Mg", "8e", 0.1694, 0, 0], ["Ni", "4c", 0, 0.0969, 0.25], ["In", "4c", 0, 0.7455, 0.25], ["In", "8g", 0.1274, 0.3851, 0.25]]}}, "values": {"formation_energy_eV_per_atom": -0.123, "energy_above_hull_meV_per_atom": 50, "cohesive_energy_eV_per_atom": 2.67, "band_gap_eV": 0.0, "states_at_fermi_level_per_eV_per_atom": 0.23, "unenhanced_sommerfeld_coefficient_mJ_per_K2_per_mol_of_atoms": 0.53, "density_g_per_cm3": 5.82, "volume_Å3_per_atom": 21.5, "magnetic_order": "none", "dimensions_of_bonding": 3, "is_polar": false, "nearest_neighbours_Å": {"Ni–In": 2.53, "Mg–Ni": 2.63}, "neighbours": {"Mg": "2 Ni at 2.63 Å (76° apart), 2 Mg at 2.93 Å and 6 In (2 at 2.99, 2 at 3.12 and 2 at 3.20 Å)", "Ni": "5 In (1 at 2.53, 2 at 2.60 and 2 at 3.13 Å) and 4 Mg at 2.63 Å", "In1": "3 Ni (1 at 2.53 and 2 at 3.13 Å), 2 In at 3.04 Å and 4 Mg at 3.12 Å", "In2": "1 Ni at 2.60 Å, 4 Mg (2 at 2.99 and 2 at 3.20 Å) and 6 In at 3.04 to 3.44 Å"}, "shortest_distances_of_other_pairs_Å": {"Ni–Ni": 3.25}, "lowest_mixture_of_other_formulas": [{"formula": "MgIn", "space_group": "P4/mmm", "share_of_atoms": 0.556, "formation_energy_eV_per_atom": -0.136, "structure_is_from": "the Materials Project"}, {"formula": "Ni2In3", "space_group": "P-3m1", "share_of_atoms": 0.278, "formation_energy_eV_per_atom": -0.223, "structure_is_from": "the Materials Project"}, {"formula": "MgNiIn", "space_group": "Fddd", "share_of_atoms": 0.167, "formation_energy_eV_per_atom": -0.218, "structure_is_from": "Alexandria"}], "energy_above_that_mixture_meV_per_atom": 50}, "notes_on_the_results": {"notes": ["The relaxed crystal is itself among the listed phases, one from Alexandria.", "No lower state came from starting with parallel or opposed spins."]}, "run_times": {"relaxation_and_ground_state": ["The learned potential PET-OMat, first guess at the structure, which DFT may not use (12 atoms): 9 s on 4 vCPUs (AMD EPYC).", "r²SCAN single point, 8 runs (12 atoms): from 11 s (120 k-points, light settings) to 31 s (120 k-points, spin-polarised, light settings) on 4 vCPUs (AMD EPYC), summing to 2.5 min.", "r²SCAN single point, 5 runs: from 12 s (12 atoms, 360 k-points) to 24 s (24 atoms, 108 k-points, spin-polarised, light settings) on 16 vCPUs (AMD EPYC), summing to 85 s.", "r²SCAN relaxation, 2 runs (12 atoms): 11 s (160 k-points, 6 steps) and 12 s (360 k-points, 4 steps) on 16 vCPUs (AMD EPYC).", "r²SCAN single point with band energies (12 atoms, 192 k-points, bands at 172 k-points): 17 s on 16 vCPUs (AMD EPYC).", "Together these used 44 vCPU-minutes."]}}